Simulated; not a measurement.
{"formula": "Y2NiGe", "space_group": "P2_1/m", "property": "electric field gradients and quadrupole couplings", "method": {"name": "r²SCAN", "program": "our DFT code", "known_error": "In our tests on 74 crystals, 83 quadrupole couplings of various elements lay typically 10% from the measured ones, and within 25% four times in five, though small ones can be far off."}, "notes": ["The gradients are for atoms at rest. Vzz is the tensor's principal value of largest size. A coupling is the size of eQVzz/h, for the isotope's tabulated quadrupole moment Q (Stone, IAEA, INDC(NDS)-0833, 2021). A site's number counts its element's sites in the structure's order.", "The gradient at Ni is less sure than the known error says. In our repeats of gradients over 0.3 × 10²¹ V/m² that passed our other checks, our DFT code's and VASP's sizes differed by over a quarter at 17 of 48 sites of Ni and 12 of 44 of Ir, against 4% of all others."], "caution": "Some of these results are doubtful; see the notes after them.", "structure": {"cell": {"a": 5.802, "b": 4.128, "c": 7.734, "beta": 110.16}, "sites": [["Y", "2e", 0.2219, 0.25, 0.4458], ["Y", "2e", 0.2241, 0.25, 0.9121], ["Ni", "2e", 0.6289, 0.25, 0.2829], ["Ge", "2e", 0.6603, 0.25, 0.791]], "relaxed_in": "r²SCAN", "starting_structure": "a calculated one from the Alexandria database"}, "values": {"sites": {"Y1": {"Vzz_1e21_V_per_m2": -1.16, "asymmetry": 0.1}, "Y2": {"Vzz_1e21_V_per_m2": -1.13, "asymmetry": 0.38}, "Ni": {"Vzz_1e21_V_per_m2": 7.72, "asymmetry": 0.11, "isotope": "61Ni", "quadrupole_coupling_size_MHz": 30.2, "highest_NQR_line_MHz": 15.1}, "Ge": {"Vzz_1e21_V_per_m2": -2.39, "asymmetry": 0.38, "Vzz_axis": "at 53° to its shortest bond (to Ni)", "isotope": "73Ge", "quadrupole_coupling_size_MHz": 11.3, "highest_NQR_line_MHz": 1.87}}}, "ground_state": {"method": "r²SCAN", "program": "our DFT code", "energy_above_hull_meV_per_atom": 35, "magnetic_order": "none"}, "notes_on_the_results": {"notes": ["By Löwdin's projections, Ge's p orbital along the axis of Vzz holds 1.18 electrons, and the two across it 1.14 each on average. These counts move charge from anions to cations, so they compare only between sites with like neighbours, and to about 0.03 electron. In our tests an imbalance of under 0.2 electron followed the gradient poorly.", "At Y1, Y2 and Ni, a coarser mesh of k-points may change the gradient by up to a quarter, or by 0.04 × 10²¹ V/m² where it is small."]}, "run_times": {"this_property": ["Our DFT code, r²SCAN single point with electric field gradients, 2 runs (8 atoms): 22 s (1,056 k-points) and 36 s (2,288 k-points) on 16 vCPUs (AMD EPYC).", "Our DFT code, r²SCAN single point (8 atoms, 528 k-points): 19 s on 16 vCPUs (AMD EPYC).", "Together these used 21 vCPU-minutes."]}}